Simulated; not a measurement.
{"formula": "KScS2", "space_group": "R-3m", "property": "refractive index and optical absorption", "method": {"name": "r²SCAN by independent particles, moved to HSE06's gap, without excitons, local fields, phonons or spin–orbit coupling", "program": "dft", "known_error": "In our tests on 54 crystals with direct gaps over 1.2 eV, it missed the refractive index measured below the gap by 3% on average, while Abbe numbers were about a quarter too high, and absorption near the edge was often only half the measured."}, "notes": ["The onsets share the error of HSE06's gap. In our tests on 150 semiconductors to which it gave 1 to 4 eV, HSE06 missed the measured gap by 0.3 eV on average, and was up to about 1 eV too narrow in ionic ones.", "The remaining notes are on the crystal's structure and ground state.", "The gap in r²SCAN is typically 20 to 30% too narrow, by our tests."], "values": {"refractive_index_at_long_wavelengths": 2.24, "electronic_permittivity": 5.01, "refractive_index_at_589_nm": 2.36, "refractive_index_at_589_nm_by_polarisation": {"across c": 2.42, "along c": 2.23}, "birefringence_at_long_wavelengths": 0.141, "birefringence_at_589_nm": 0.186, "abbe_number": 13, "onset_of_direct_absorption_at_1_per_μm_eV": 3.71, "onset_above_band_gap_eV": 0.89, "onset_of_direct_absorption_at_10_per_μm_eV": 3.8, "direct_absorption_at_589_nm_per_μm": 0, "efficiency_of_an_ideal_solar_cell_0.5_μm_thick_by_direct_absorption_percent": 0.4}, "structure": {"cell": {"a": 3.827, "c": 21.758}, "sites": [["K", "3a", 0, 0, 0], ["Sc", "3b", 0, 0, 0.5], ["S", "6c", 0, 0, 0.231]], "relaxed_in": "r²SCAN", "starting_structure": "a measured one from the Crystallography Open Database"}, "ground_state": {"method": "r²SCAN", "program": "dft", "energy_above_hull_meV_per_atom": 0, "magnetic_order": "none"}, "notes_on_the_results": {"notes": ["Every transition is moved up by 0.86 eV, which makes the least direct gap 3.71 eV, as in HSE06. The band gap in HSE06 is 2.82 eV, and without phonons nothing is absorbed between the two.", "The transition across r²SCAN's least direct gap, at Γ, is allowed: its Kane energy 2|p|²/m is 2.05 eV, as a mean over polarisations (3.0 across c and 0.05 along c). Several states lie at each end, and the Kane energy is summed over those at one end.", "Some polarisation reaches 1 per μm at 3.71 eV, and at 3.86 eV all of them do, a spread of 0.15 eV. By axis, it is first reached at 3.71 eV across c and 3.86 eV along c.", "Up to 11 eV, the mean ε₂, smoothed, has peaks of 8.0 at 4.2 eV, 8.9 at 5.9 eV and 4.4 at 9.2 eV.", "Sunlight (AM1.5G) offers 3.0 mA/cm² above the band gap of 2.82 eV, of which a film 500 nm thick on a mirror, with no reflection at its front, absorbs 0.2 by direct transitions. With only the radiative loss of a perfect absorber with that gap, a film's efficiency would be 0.4%. With so indirect a gap a real film also absorbs with a phonon's help, as silicon does, and could be far more efficient."]}, "run_times": {"this_property": ["HSE06 single point with band energies (4 atoms, 108 k-points, bands at 3 k-points): 8 s on 16 vCPUs (Intel Xeon).", "r²SCAN single point with independent-particle optics, 2 runs (4 atoms, 242 k-points): 5 s (1 k-point for the optics, 14 empty bands) and 77 s (23 empty bands) on 4 vCPUs (AMD EPYC).", "Together these used 7.6 vCPU-minutes."]}}